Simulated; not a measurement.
{"formula": "NaLiNiH4", "space_group": "I4mm", "property": "band gap", "method": {"name": "HSE06, without phonons or spin–orbit coupling", "program": "dft", "known_error": "In our tests on 44 magnetic insulators of 3d metals, HSE06 missed the measured gap, mostly an edge of absorption, by 0.7 eV on average, and was usually too wide."}, "notes": ["Whether the gap is direct is judged in the zone of the magnetic cell, which is twice as large as the crystal's primitive cell and folds its bands.", "HSE06 can open a false gap in a magnetic chalcogenide, pnictide or intermetallic compound of V, Cr, Fe, Co or Ni that is really a metal, or make a real gap far too wide: in one of our tests three times the measured one.", "The remaining notes are on the crystal's structure and ground state.", "r²SCAN can give a metal moments that are too large, or that the real one lacks, and can choose the wrong order."], "values": {"band_gap_eV": 1.34, "gap_type": "indirect", "least_direct_gap_eV": 1.85, "sizes_of_the_largest_moments_within_atomic_spheres_μB": {"Ni": 1.01}}, "structure": {"cell": {"a": 3.352, "c": 11.01}, "sites": [["Na", "2a", 0, 0, 0], ["Li", "2a", 0, 0, 0.2664], ["Ni", "2a", 0, 0, 0.6564], ["H", "2a", 0, 0, 0.5076], ["H", "2a", 0, 0, 0.8002], ["H", "4b", 0, 0.5, 0.1574]], "relaxed_in": "r²SCAN", "starting_structure": "a calculated one from the Alexandria database"}, "ground_state": {"method": "r²SCAN", "program": "dft", "energy_above_hull_meV_per_atom": 10, "band_gap_eV": 0.0, "magnetic_order": "antiferromagnetic"}, "notes_on_the_results": {"notes": ["The structure was relaxed as a metal's, since r²SCAN leaves it no gap."]}, "run_times": {"this_property": ["HSE06 single point with band energies, 2 runs (14 atoms, 162 k-points, spin-polarised): 46 s (bands at 5 k-points) and 74 s (bands at 2 k-points) on 16 vCPUs."]}}